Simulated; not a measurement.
{"formula": "Sr3SnSe4", "space_group": "Pmm2", "property": "effective masses", "method": {"name": "r²SCAN+rVV10 without spin–orbit coupling or phonons, as the bare bands' conductivity masses, averaged over each edge's carriers at 300 K", "program": "The DFT code and BoltzTraP2 26.3.1", "known_error": "In our tests against HSE06 with spin–orbit coupling, r²SCAN's mean masses were 8% off for the electrons of 12 semiconductors and 13% off for the holes of nine, which were mostly too light."}, "notes": ["A carrier's mass is the harmonic mean over directions.", "The distance to the next band is the least at one k-point, among the states within 0.1 eV of the edge.", "Spin–orbit coupling on its heavy atoms can change the masses markedly.", "Coordinates of k are in the reciprocal axes of the conventional cell."], "caution": "The crystal's structure or ground state is in some doubt; see the notes after the results.", "structure": {"cell": {"a": 4.365, "b": 12.399, "c": 4.412}, "sites": [["Sr", "1a", 0, 0, 0], ["Sr", "2h", 0.5, 0.2528, 0.4968], ["Sn", "1b", 0, 0.5, 0.014], ["Se", "1c", 0.5, 0, 0.4998], ["Se", "1d", 0.5, 0.5, 0.4311], ["Se", "2g", 0, 0.2526, 0.9985]], "relaxed_in": "r²SCAN+rVV10", "starting_structure": "a calculated one from the Open Quantum Materials Database"}, "values": {"electron_mass_mₑ": 0.29, "electron_masses_by_direction_mₑ": {"along c": 0.15, "along a": 0.3, "along b": 15}, "electron_density_of_states_mass_mₑ": 0.63, "effective_density_of_conduction_states_at_300_K_per_cm3": 1.3e+19, "conduction_bottom_at": "zone-boundary point k = (0, 0, 0.5)", "distance_to_the_next_conduction_band_eV": 1.18, "hole_mass_mₑ": 0.31, "hole_masses_by_direction_mₑ": {"along c": 0.17, "along a": 0.26, "along b": 22}, "hole_density_of_states_mass_mₑ": 0.63, "effective_density_of_valence_states_at_300_K_per_cm3": 1.3e+19, "valence_top_at": "zone-boundary point k = (0, 0.5, 0.5)", "distance_to_the_next_valence_band_eV": 1.79}, "ground_state": {"method": "r²SCAN+rVV10", "program": "dft", "energy_above_hull_meV_per_atom": 20, "magnetic_order": "none"}, "notes_on_the_results": {"notes": ["The remaining notes are on the crystal's structure and ground state.", "At its size, the gap in r²SCAN+rVV10 is typically 20 to 40% too narrow, by our tests, and can be under half the real one."]}, "run_times": {"this_property": ["r²SCAN+rVV10 single point with band energies (8 atoms, 100 k-points, bands at 54 k-points): 22 s on 4 vCPUs (AMD EPYC).", "r²SCAN+rVV10 single point with band energies, 5 runs (8 atoms, 100 k-points): from 14 s (bands at 205 k-points) to 20 s (bands at 320 k-points) on 16 vCPUs (AMD EPYC), summing to 82 s.", "BoltzTraP2, band interpolation and Boltzmann transport (8 atoms, 2 bands, 637 irreducible k-points): 18 s on 4 vCPUs (Intel Xeon).", "Together these used 25 vCPU-minutes."]}}